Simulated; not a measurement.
{"formula": "CsTlPb2Cl6", "space_group": "Amm2", "property": "relaxed structure and formation energy", "method": {"name": "r²SCAN+rVV10", "program": "dft"}, "notes": ["A learned potential took the relaxation's first steps, and DFT finished it. No distortion of lower symmetry was looked for, except any that an order of spins or orbitals brings, so the crystal may be unstable against one.", "The values with spin–orbit coupling rest on a further run, with no atom moved. All the others leave it out. In our tests on four compounds of Pb, formation energies lay 0.12 eV per atom below measured enthalpies on average without the coupling, and 0.03 below with it.", "The hull is built from a list of measured and predicted phases of these elements, in the same method. Most of those were relaxed by a learned potential and then loosely by DFT, which in a few left the potential's cell as it was.", "Without spin–orbit coupling, which lowers free atoms of Tl, Pb, Bi and Po, the cohesive energy is too high.", "A label such as Cl1 counts that element's sites, in the structure's order.", "The formation energy is relative to bcc Cs, hcp Tl, fcc Pb and Cl₂ molecules.", "Our list of phases has no other structure of this formula, so none was compared.", "Without spin–orbit coupling, the gap in r²SCAN+rVV10 of a halide of Tl or Pb is typically about 10% too narrow.", "With spin–orbit coupling a gap in r²SCAN+rVV10 is usually too narrow, so it needn't be nearer the real one than the gap without."], "caution": "Some of these results are doubtful; see the notes after them.", "structure": {"cell": {"a": 5.67, "b": 10.913, "c": 10.903}, "sites": [["Cs", "2a", 0, 0, 0], ["Tl", "2a", 0, 0, 0.4397], ["Pb", "4e", 0.5, 0.2436, 0.727], ["Cl", "2b", 0.5, 0, 0.2895], ["Cl", "2b", 0.5, 0, 0.6338], ["Cl", "4d", 0, 0.2277, 0.2496], ["Cl", "4e", 0.5, 0.1795, 0.979]], "relaxed_in": "r²SCAN+rVV10", "before_relaxation": {"source": "a calculated one, made by putting other elements into a structure from the Materials Project or the Crystallography Open Database and relaxing it with the learned potential PET-OMat", "space_group": "Amm2", "cell": {"a": 5.807, "b": 11.14, "c": 11.116}, "sites": [["Cs", "2a", 0, 0, 0], ["Tl", "2a", 0, 0, 0.4485], ["Pb", "4e", 0.5, 0.2464, 0.7477], ["Cl", "2b", 0.5, 0, 0.3176], ["Cl", "2b", 0.5, 0, 0.6755], ["Cl", "4d", 0, 0.2261, 0.2655], ["Cl", "4e", 0.5, 0.1816, 0.9988]]}}, "values": {"formation_energy_eV_per_atom": -1.558, "energy_above_hull_meV_per_atom": 53, "cohesive_energy_eV_per_atom": 3.28, "band_gap_eV": 2.82, "gap_is_direct": true, "least_direct_gap_eV": 2.82, "density_g_per_cm3": 4.75, "volume_Å3_per_atom": 33.73, "magnetic_order": "none", "formation_energy_with_spin_orbit_eV_per_atom": -1.478, "band_gap_with_spin_orbit_eV": 1.79, "least_direct_gap_with_spin_orbit_eV": 1.79, "dimensions_of_bonding": 3, "is_polar": true, "nearest_neighbours_Å": {"Pb–Cl": 2.83, "Tl–Cl": 3.24, "Cs–Cl": 3.45}, "neighbours": {"Cs": "10 Cl at 3.45 to 4.24 Å [2 more Cl at 4.90 Å]", "Tl": "6 Cl (2 at 3.24, 2 at 3.27 and 2 at 3.54 Å)", "Pb": "6 Cl at 2.83 to 2.88 Å [PbCl₆ octahedron, angles 83 to 98°]", "Cl1": "2 Pb at 2.88 Å (153° apart), 2 Tl at 3.27 Å and 2 Cs at 4.24 Å", "Cl2": "2 Pb at 2.85 Å (138° apart) and 2 Tl at 3.54 Å", "Cl3": "2 Pb at 2.86 Å (164° apart), 1 Tl at 3.24 Å and 2 Cs at 3.69 and 4.03 Å", "Cl4": "2 Pb at 2.83 Å (148° apart) and 2 Cs at 3.45 Å"}, "lowest_mixture_of_other_formulas": [{"formula": "CsPb2Cl5", "space_group": "I4/mcm", "share_of_atoms": 0.8, "formation_energy_eV_per_atom": -1.71, "structure_is_from": "the Materials Project"}, {"formula": "TlCl", "space_group": "Pm-3m", "share_of_atoms": 0.2, "formation_energy_eV_per_atom": -1.214, "structure_is_from": "the Materials Project"}], "energy_above_that_mixture_meV_per_atom": 53}, "notes_on_the_results": {"notes": ["The crystal's relaxation moved far from the starting structure.", "Through its 6 Cl, Tl shares edges with 2 Tl and 4 Pb, and corners with 4 Pb. Through its 6 Cl, Pb shares edges with 2 Tl, and corners with 2 Tl and 6 Pb (Pb–Cl–Pb 138 to 164°). That count leaves out Cs.", "No moments survive from a start with parallel spins.", "The band gap is direct, at the zone-boundary point k = (0.5, 0, 0). Here k is in the reciprocal axes of the conventional cell."], "on_the_method": {"known_error": "On compounds with a large volume per atom in our tests, it missed measured formation enthalpies by 0.06 eV per atom and volumes by 1.7% on average. Its competing phases and elements may have used any of our builds. Put on one zero, their energies agreed within 0.13 meV per atom in nine of ten, but about one magnetic run in fifty ended in another state."}}, "run_times": {"relaxation_and_ground_state": ["The learned potential PET-MAD, first guess at the structure, which DFT may not use (10 atoms): 12 s on 4 vCPUs (AMD EPYC).", "r²SCAN+rVV10 single point, 2 runs (10 atoms): 10 s (16 k-points) and 24 s (32 k-points, spin-polarised) on 4 vCPUs (Intel Xeon).", "r²SCAN+rVV10 relaxation, 2 runs (10 atoms): 25 s (128 k-points, 2 steps) and 65 s (32 k-points, 8 steps) on 4 vCPUs (Intel Xeon).", "r²SCAN+rVV10 single point with band energies, 3 runs (10 atoms, 36 k-points): from 14 s (bands at 44 k-points) to 22 s (bands at 53 k-points) on 4 vCPUs, summing to 52 s.", "r²SCAN+rVV10+SOC single point with band energies (10 atoms, 16 k-points, bands at 10 k-points): 47 s on 4 vCPUs (Intel Xeon Platinum 8124M).", "r²SCAN+rVV10+SOC single point with band energies (10 atoms, 16 k-points, with a search for the band edges over many further k-points): 10 s on 16 vCPUs (AMD EPYC).", "Together these used 18 vCPU-minutes."]}}